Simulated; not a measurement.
{"formula": "K2Mg(SO4)2·2H2O", "space_group": "P-1", "property": "Bader charges", "method": {"name": "r²SCAN, with Bader's analysis of the density", "program": "our DFT code", "known_error": "In our tests on over 100 crystals, our DFT code's and VASP's mean charges of an element differed by 0.01 e in the median, and by about 0.3 e at most, in perchlorates, where our DFT code's match a calculation with all the electrons."}, "notes": ["Sites are numbered by element in the order of the structure's list, and are given only where an element's atoms differ by 0.05 e or more.", "A Bader charge is not an oxidation state: in a salt it's usually smaller, and in an alloy it also counts how the atoms share the space.", "Our own script averages the atoms' charges, and gives any maximum of the density on a bond between two like atoms of a non-metal or metalloid to those atoms.", "The remaining notes are on the crystal's structure and ground state.", "The gap in r²SCAN is typically 20 to 30% too narrow, by our tests."], "values": {"mean_charges_e": {"K": 0.89, "Mg": 1.79, "H": 0.64, "S": 4.08, "O": -1.43}, "charges_of_unlike_sites_e": {"O1": -1.32, "O2": -1.48, "O3": -1.44, "O4": -1.44, "O5": -1.48}, "mean_basin_volumes_Å3": {"K": 18.7, "Mg": 4.7, "H": 1.6, "S": 3.5, "O": 16.1}}, "structure": {"cell": {"a": 5.414, "b": 6.414, "c": 7.433, "alpha": 112.66, "beta": 93.9, "gamma": 110.63}, "sites": [["K", "2i", 0.3475, 0.7143, 0.2508], ["Mg", "1a", 0, 0, 0], ["H", "2i", 0.0823, 0.1503, 0.7051], ["H", "2i", 0.0841, 0.142, 0.3897], ["S", "2i", 0.3293, 0.6604, 0.7683], ["O", "2i", 0.0335, 0.9872, 0.2693], ["O", "2i", 0.1316, 0.7112, 0.8912], ["O", "2i", 0.2211, 0.3868, 0.6464], ["O", "2i", 0.3665, 0.787, 0.6401], ["O", "2i", 0.4096, 0.2624, 0.0921]], "relaxed_in": "r²SCAN", "starting_structure": "a calculated one from the Open Quantum Materials Database"}, "ground_state": {"method": "r²SCAN", "program": "our DFT code", "energy_above_hull_meV_per_atom": 6, "magnetic_order": "none"}, "run_times": {"this_property": ["Our DFT code, r²SCAN single point with Bader charges (19 atoms, 210 k-points): 17 s on 16 vCPUs (Intel Xeon)."]}}